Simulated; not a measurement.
{"formula": "Pd3Au4Zn2", "space_group": "C2/m", "property": "relaxed structure and formation energy", "method": {"name": "r²SCAN", "program": "dft", "known_error": "On alloys and other crystals with few anions or none in our tests, it missed measured formation enthalpies by 0.05 eV per atom and volumes by 1.5% on average. Its competing phases and elements may have used any of our builds. Put on one zero, their energies agreed within 0.13 meV per atom in nine of ten, but about one magnetic run in fifty ended in another state."}, "notes": ["A learned potential took the relaxation's first steps, and DFT finished it. No distortion of lower symmetry was looked for, except any that an order of spins or orbitals brings, so the crystal may be unstable against one.", "The values with spin–orbit coupling rest on a further run, with no atom moved. All the others leave it out.", "The hull is built from a list of measured and predicted phases of these elements, in the same method. Most of those were relaxed by a learned potential and then loosely by DFT, which in a few left the potential's cell as it was.", "In our tests the cohesive energies of 22 transition metals missed by 0.4 eV per atom on average, and a compound carries its elements' errors in proportion.", "The states at the Fermi level are averaged over about 0.1 eV.", "A label such as Pd1 counts that element's sites, in the structure's order.", "The formation energy is relative to fcc Pd (ferromagnetic in r²SCAN, unlike the real metal; the moments lower that metal by about 10 meV per Pd atom), fcc Au and hcp Zn.", "Our list of phases has no other structure of this formula, so none was compared."], "values": {"formation_energy_eV_per_atom": -0.222, "energy_above_hull_meV_per_atom": 97, "cohesive_energy_eV_per_atom": 3.44, "band_gap_eV": 0.0, "states_at_fermi_level_per_eV_per_atom": 0.3, "unenhanced_sommerfeld_coefficient_mJ_per_K2_per_mol_of_atoms": 0.71, "density_g_per_cm3": 13.96, "volume_Å3_per_atom": 16.36, "magnetic_order": "none", "formation_energy_with_spin_orbit_eV_per_atom": -0.225, "band_gap_with_spin_orbit_eV": 0.0, "states_at_fermi_level_with_spin_orbit_per_eV_per_atom": 0.31, "dimensions_of_bonding": 3, "is_polar": false, "nearest_neighbours_Å": {"Pd–Zn": 2.63, "Au–Zn": 2.64}, "neighbours": {"Pd1": "4 Zn at 2.67 Å, 4 Au at 2.74 Å and 4 Pd (2 at 2.81 and 2 at 2.85 Å) [cuboctahedron]", "Pd2": "2 Zn at 2.63 Å, 7 Au at 2.76 to 2.96 Å and 3 Pd (1 at 2.81 and 2 at 2.85 Å) [anticuboctahedron]", "Au1": "3 Zn (2 at 2.65 and 1 at 2.91 Å), 5 Au (1 at 2.75, 2 at 2.85 and 2 at 3.43 Å) and 3 Pd (1 at 2.76 and 2 at 2.91 Å)", "Au2": "1 Zn at 2.64 Å, 6 Pd (2 at 2.74, 2 at 2.83 and 2 at 2.96 Å) and 4 Au (2 at 2.75 and 2 at 2.85 Å)", "Zn": "4 Pd (2 at 2.63 and 2 at 2.67 Å), 4 Au (1 at 2.64, 2 at 2.65 and 1 at 2.91 Å) and 2 Zn at 2.85 Å"}, "lowest_mixture_of_other_formulas": [{"formula": "Pd2Au2Zn", "space_group": "I4/mmm", "share_of_atoms": 0.556, "formation_energy_eV_per_atom": -0.325, "structure_is_by_analogy": true}, {"formula": "PdAu2Zn", "space_group": "P4/mmm", "share_of_atoms": 0.444, "formation_energy_eV_per_atom": -0.312, "structure_is_from": "Alexandria"}], "energy_above_that_mixture_meV_per_atom": 97}, "structure": {"cell": {"a": 15.963, "b": 2.85, "c": 6.613, "beta": 101.86}, "sites": [["Pd", "2a", 0, 0, 0], ["Pd", "4i", 0.1143, 0, 0.384], ["Au", "4i", 0.2737, 0, 0.2822], ["Au", "4i", 0.4479, 0, 0.3069], ["Zn", "4i", 0.3556, 0, 0.9276]], "relaxed_in": "r²SCAN", "before_relaxation": {"source": "a calculated one from the Alexandria database", "space_group": "C2/m", "cell": {"a": 16.151, "b": 2.887, "c": 6.659, "beta": 101.54}, "sites": [["Pd", "2a", 0, 0, 0], ["Pd", "4i", 0.1136, 0, 0.3842], ["Au", "4i", 0.2739, 0, 0.2858], ["Au", "4i", 0.4482, 0, 0.3069], ["Zn", "4i", 0.3549, 0, 0.9285]]}}, "notes_on_the_results": {"notes": ["No lower state came from starting with parallel spins."]}, "run_times": {"relaxation_and_ground_state": ["The learned potential PET-MAD, first guess at the structure, which DFT may not use (9 atoms): 15 s on 4 vCPUs (AMD EPYC).", "r²SCAN single point, 2 runs (9 atoms): 15 s (240 k-points, light settings) and 33 s (80 k-points, spin-polarised) on 4 vCPUs (Intel Xeon).", "r²SCAN single point, 3 runs (9 atoms): from 10 s (240 k-points, spin-polarised, light settings) to 17 s (756 k-points) on 16 vCPUs (Intel Xeon), summing to 38 s.", "r²SCAN relaxation, 2 runs (9 atoms): 22 s (320 k-points, 6 steps) and 41 s (756 k-points, 4 steps) on 16 vCPUs (Intel Xeon).", "r²SCAN single point with band energies (9 atoms, 360 k-points, bands at 447 k-points): 17 s on 16 vCPUs (Intel Xeon).", "r²SCAN single point with density of states (9 atoms, 200 k-points, 1,600-point k-mesh for the density of states): 15 s on 16 vCPUs (Intel Xeon).", "r²SCAN+SOC single point with density of states (9 atoms, 200 k-points, 1,600-point k-mesh for the density of states): 78 s on 16 vCPUs (Intel Xeon).", "Together these used 60 vCPU-minutes."]}}